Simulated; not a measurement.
{"formula": "Rb4H2BrCl", "space_group": "P2/m", "property": "refractive index and optical absorption", "method": {"name": "r²SCAN+rVV10 by independent particles, moved to HSE06's gap, without excitons, local fields, phonons or spin–orbit coupling", "program": "dft", "known_error": "In our tests on 54 crystals with direct gaps over 1.2 eV, it missed the refractive index measured below the gap by 3% on average, while Abbe numbers were about a quarter too high, and absorption near the edge was often only half the measured."}, "notes": ["The onsets rest on HSE06's gap, which is too narrow in such halides, and leave out excitons, which lower a real edge and so take back part of that error. In our tests on five, that gap lay from 1.5 eV under the measured edge of absorption to 0.3 above it.", "Coordinates of k are in the reciprocal axes of the conventional cell.", "The remaining notes are on the crystal's structure and ground state.", "The gap in r²SCAN+rVV10 is typically 20 to 30% too narrow, by our tests."], "structure": {"cell": {"a": 7.763, "b": 4.481, "c": 7.831, "beta": 109.3}, "sites": [["Rb", "2m", 0.2672, 0, 0.7812], ["Rb", "2n", 0.248, 0.5, 0.2242], ["H", "1a", 0, 0, 0], ["H", "1e", 0.5, 0.5, 0], ["Br", "1f", 0, 0.5, 0.5], ["Cl", "1g", 0.5, 0, 0.5]], "relaxed_in": "r²SCAN+rVV10", "starting_structure": "a calculated one from the Alexandria database"}, "values": {"refractive_index_at_long_wavelengths": 1.59, "electronic_permittivity": 2.53, "refractive_index_at_589_nm": 1.62, "birefringence_at_long_wavelengths": 0.006, "birefringence_at_589_nm": 0.006, "abbe_number": 27, "onset_of_direct_absorption_at_1_per_μm_eV": 4.8, "onset_above_band_gap_eV": 0.4, "onset_of_direct_absorption_at_10_per_μm_eV": 5.01, "direct_absorption_at_589_nm_per_μm": 0, "efficiency_of_an_ideal_solar_cell_0.5_μm_thick_by_direct_absorption_percent": 0.0}, "ground_state": {"method": "r²SCAN+rVV10", "program": "dft", "energy_above_hull_meV_per_atom": 20, "magnetic_order": "none"}, "notes_on_the_results": {"notes": ["Every transition is moved up by 0.67 eV, which makes the least direct gap 4.48 eV, as in HSE06. The band gap in HSE06 is 4.40 eV, and without phonons nothing is absorbed between the two.", "The transition across r²SCAN+rVV10's least direct gap, at the zone-boundary point k = (0, 0, 0.5), is weak: its Kane energy 2|p|²/m is 0.07 eV, as a mean over polarisations. The first transition at that point whose mean Kane energy is 1 eV or more lies 0.30 eV higher.", "Direct absorption that is under 1 per μm, but can still matter in a thick piece, begins at the least direct gap of 4.48 eV.", "Some polarisation reaches 1 per μm at 4.77 eV, and at 4.87 eV all of them do, a spread of 0.10 eV. The first polarisation lies perpendicular to the ab plane and the last at 6° from a, 85° apart.", "Up to 11 eV, the mean ε₂, smoothed by 0.1 eV, has peaks of 2.8 at 5.5 eV and 2.7 at 8.1 eV."]}, "run_times": {"this_property": ["HSE06 single point with band energies (8 atoms, 30 k-points, bands at 7 k-points): 7 s on 16 vCPUs (AMD EPYC).", "r²SCAN+rVV10 single point with independent-particle optics (8 atoms, 60 k-points, 30-point k-mesh for the optics, 71 bands, k·p interpolation between the k-points): 43 s on 4 vCPUs (Intel Xeon).", "r²SCAN+rVV10 single point with independent-particle optics (8 atoms, 60 k-points, 1 k-point for the optics, 22 empty bands): 25 s on 4 vCPUs (Intel Xeon).", "Together these used 6.4 vCPU-minutes."]}}